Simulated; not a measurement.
{"formula": "Ca2IrC", "space_group": "P4/mmm", "property": "electric field gradients and quadrupole couplings", "method": {"name": "r²SCAN", "program": "dft", "known_error": "These runs use the DFT code's usual PAW data, as the ground state did."}, "notes": ["The gradients are for atoms at rest. Vzz is the tensor's principal value of largest size. A coupling is the size of eQVzz/h, for the isotope's tabulated quadrupole moment Q (Stone, IAEA, INDC(NDS)-0833, 2021).", "Spin–orbit coupling is left out, which can move the gradients at and beside Ir. In our tests it moved some heavy elements' by next to nothing, and Bi's in Bi₂Se₃ by over half.", "The gradients are those of the magnetic state, whose order, uneven filling of the orbitals or slight distortion can give a site a gradient or an asymmetry that the structure's symmetry forbids. Where it makes a site's atoms differ, the largest is given. An NQR line leaves out the hyperfine field of that order, which would split it."], "caution": "Some of these results are doubtful; see the notes after them.", "structure": {"cell": {"a": 5.111, "c": 3.817}, "sites": [["Ca", "2e", 0, 0.5, 0.5], ["Ir", "1a", 0, 0, 0], ["C", "1b", 0, 0, 0.5]], "relaxed_in": "r²SCAN", "starting_structure": "a calculated one from the Alexandria database"}, "values": {"sites": {"Ca": {"Vzz_1e21_V_per_m2": -7.5, "asymmetry": 0.67, "isotope": "43Ca", "quadrupole_coupling_size_MHz": 7.4, "highest_NQR_line_MHz": 1.51}, "Ir": {"Vzz_1e21_V_per_m2": -88.8, "asymmetry": 0.0, "Vzz_axis": "along c (towards a neighbouring C)", "isotope": "191Ir", "quadrupole_coupling_size_MHz": 1751, "highest_NQR_line_MHz": 876}, "C": {"Vzz_1e21_V_per_m2": -5.22, "asymmetry": 0.0}}}, "ground_state": {"method": "r²SCAN", "program": "dft", "energy_above_hull_meV_per_atom": 49, "magnetic_order": "ferromagnetic", "kind_of_order_is_decided_in_this_method": false}, "notes_on_the_results": {"notes": ["By Löwdin's projections in the DFT code, Ir's d orbitals hold 7.90 electrons, and dxy + dx²−y² − (dxz + dyz)/2 − dz² is +0.76, with z along the axis of Vzz. These counts move charge from anions to cations, so they compare only between sites with like neighbours, and to about 0.03 electron. A positive imbalance makes Vzz more positive, but uneven p orbitals, which aren't counted, often outweigh it.", "The gradient at Ir is less sure than the known error says.", "At Ca and C, a coarser mesh of k-points may change the gradient by up to a quarter, or by 0.04 × 10²¹ V/m² where it is small.", "The remaining notes are on the crystal's structure and ground state.", "The magnetic order is undecided, since no order with opposed spins was tried. DFT often gives a metal weak moments that the real one lacks, so this one's may not be real."]}, "run_times": {"this_property": ["r²SCAN single point with electric field gradients (4 atoms, 9,680 k-points, spin-polarised): 2.3 min on 4 vCPUs (Intel Xeon).", "r²SCAN single point with electric field gradients on a coarser k-mesh as a check (4 atoms, 3,840 k-points, spin-polarised): 3.1 min on 4 vCPUs (Intel Xeon).", "r²SCAN single point (4 atoms, 1,944 k-points, spin-polarised): 83 s on 4 vCPUs (Intel Xeon).", "Together these used 27 vCPU-minutes."]}}